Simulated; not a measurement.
{"film": "amorphous Ga–Zn oxide (Ga:Zn = 1:2)", "defect": "an oxygen vacancy", "series": "Oxygen vacancies in amorphous Ga–Zn oxide (Ga:Zn = 1:2), from site to site", "method": "Plane-wave PAW DFT in our DFT code, at the one k-point (¼, ¼, ¼) and at the film's own fixed lattice. r²SCAN found the structures, with the middle of a smooth cutoff at 330 eV in the searches and then at 540 eV. HSE06, DD-PBE0 and HISS are single points at those structures, at 510 eV. DD-PBE0 has 1/ε∞ = 0.302 of exact exchange, by the film's calculated ε∞, and HISS is a double range-separated hybrid. An even number of electrons was relaxed without spin, and then tested for a lower magnetic state in r²SCAN, but in the hybrids only at saddles with a narrow gap. \"HSE06, relaxed\" is no single point, but has each structure converged again in HSE06. At each charge DFT relaxed starting structures about the site, and for a full shell that stayed there a learned potential proposed more. The lowest form at the site was taken, which needn't be the lowest in the cell. Where hops were searched, it then settled, step by step, into any lower minimum that it reaches with its electrons kept, either over less than 0.2 eV or, if that minimum is no hop away, by a way no higher than its lowest hop. Values are for the settled form unless they say otherwise. A vacancy lies at that O site of the perfect film which is left over when all O are matched to those by the least movement, so it can move while trapped electrons stay on some of the same metals. An ionised one often settles at another site, and its main level then includes that move. Annealing, which wasn't done, would let an ionised one find lower sites and the glass close up further about it, and so raise its levels. A formation energy has the Fermi level at the conduction edge, counts O from ½O₂ and H from ½H₂ at rest, and has Kumagai and Oba's correction for a charge's images. A level (q/q′) is the Fermi level at which those charges tie. Levels are counted from the same method's conduction edge in the perfect cell, with its atoms at rest, so a negative one is in the gap and a positive one in the band. That edge is at Γ, from a 2×2×2 mesh. Electrons that spread over more than a quarter of the atoms are the band's, and give no value. Atoms' shares and charges, lengths and harmonic wavenumbers are r²SCAN's. A free energy adds the ideal gas and three modes for each atom that comes or goes, and no other change in the film's vibrations or edges. To see whether the glass itself had relaxed, each full shell's form was undone, with any missing O put back in the best of up to 25 holes. A form one hop away wasn't, and may include such a gain. It's the end of one of the lowest few hops, and others may end lower. In, Ga and Zn count as bonded to O within 2.65, 2.35 and 2.5 Å, and to H within 2.45, 2.2 and 2.25. A bond to O is broken or made if it passes that by 0.15 Å on both sides. Coordinates are in Å from the O, the vacant site, the H or the middle of two H.", "film's_making": "The film is modelled by 7 cubic, periodic and stoichiometric cells of 156 atoms, with no surface and no hydrogen of their own. A learned potential cooled each from a melt, at 30 K/ps from 1,900 to 700 K, at no pressure. Most compositions were cooled more slowly, but those like this one then tend to crystallise. 1 more of this film's cells was dropped for beginning to crystallise. r²SCAN relaxed the cells to zero pressure, though a cube keeps a shear stress of about 1 GPa, and aged them: it put a vacancy (neutral, and +2) or a proton at each O, or a hydride beside each metal atom, relaxed, undid that and relaxed again, and kept any form that was over 0.04 eV lower with no O–O or metal–metal bond. A wider search can still find lower ones. A sputtered or ALD film isn't made so, and its structure may differ.", "known_errors": "At 34 sites r²SCAN's search was repeated with twice the effort and another seed. Of their 60 forms, 49 kept their energy within 0.05 eV. Seven came out lower, by up to 0.4 eV (about 30% of r²SCAN's gap), and four higher, by up to 0.75. Forms in five compositions were relaxed again in cells eight times as large, in r²SCAN at the lower cutoff and with no new search. Some bare vacancies then gave their electrons to the band, and fell by 0.4 to 1.5 eV (30% of r²SCAN's gap or more), so the small cell can hold forms that a film wouldn't. They were all three neutral ones whose filled level lay within 0.3 eV of the conduction edge, three of 13 from there to 0.7, and seven of nine at +1 within 0.6, but none of 13 deeper forms. With electrons kept at the defect, 39 levels moved by 0.05 eV (root mean square; 4% of that gap), and 81 formation energies by 0.06, but 20 others, in which more than five atoms move over 0.5 Å, by 0.18 (15%). At the same structures, 16 r²SCAN levels differed in VASP by 0.04 eV, and 40 formation energies by 0.07 (root mean squares; 3 and 5% of the gap). From each method's conduction edge, 29 levels lay on average 0.57 eV higher in r²SCAN than in the RPA with G₀W₀'s edge, and 0.40 higher in HSE06 (19 and 14% of G₀W₀'s gap). DD-PBE0's and HISS's differed from the RPA's by 2 and 5% of it (root mean squares), though their gaps are 17% wider. Where the ionised vacancy barely stays at its site, how far it settles depends on the search. ", "lab_check": "We found no measured thermodynamic level or formation energy of this defect in an amorphous film, so those and their trends with composition are unchecked. In crystalline ZnO, each method makes the vacancy deep, with no stable +1 charge, as is observed. Its filled level's depth there was 32% (1.0 eV) less than its absorption peak's energy in HSE06, which misses our bar of 0.8 eV, and 9 to 11% less in DD-PBE0 and HISS. With no bar set, 53 neutral vacancies' filled levels in amorphous InGaZnO₄ were compared with the mean optical depths of states in two sorts of transistor, which were put down to vacancies only by comparison with DFT. On average HSE06's were 17 and 31% too shallow, DD-PBE0's 36 and 13% too deep, and HISS's within 15%. HSE06's gap of amorphous InGaZnO₄ is 21% under measured ones, and DD-PBE0's and HISS's are 8 to 9% over.", "cell": {"atoms": "Ga24 Zn48 O84", "side_Å": 12.67, "film's_density_g/cm³": 5.14}, "site": "cell 5, site 126 (GaZn2), an O that was chosen at random, apart from its cell's others", "that_O_in_the_perfect_film": {"its_metals_(and_how_many_O_each_has)": "Ga at 1.81 Å (5 O), Zn at 1.92 Å (4 O), Zn at 1.95 Å (4 O)", "Bader_charge_e": -1.29, "electron's_potential_energy_over_the_mean_at_O_eV": 0.66, "atoms_within_3.5_Å_xyz": "O 0.00 0.00 0.00; Ga 1.50 -0.02 -1.01; Zn -0.90 1.60 0.57; Zn 0.18 -1.74 0.86; O 1.95 -1.73 -0.08; O 0.69 1.44 -2.25; O -2.65 0.67 0.70; O -0.73 -1.70 2.56; O 3.06 0.90 -0.57; O -0.55 2.15 2.37; Zn -2.26 -0.37 2.41; Ga -1.06 2.01 -2.43; Zn -3.30 -1.01 -0.02; O -1.39 3.04 -0.86"}, "cell's_gap_eV": {"r²SCAN": 1.56, "HSE06": 2.77, "DD-PBE0": 3.98, "HISS": 3.66, "HSE06, relaxed": 2.79}, "calculated_static_permittivity_in_the_correction": 10.6, "charges": [{"charge": "+2", "starting_structures": "27", "has_settled_at_another_O_site": {"its_metals_(and_how_many_O_each_has)": "Ga at 1.84 Å (4 O), Ga at 1.85 Å (4 O), Ga at 2.08 Å (5 O)", "Bader_charge_e": -1.31, "electron's_potential_energy_over_the_mean_at_O_eV": 0.14}, "from_the_chosen_site_Å": 2.76, "film's_change": {"furthest_move": "O by 2.45 Å", "move_over_0.5_Å": "4 O, 3 Ga and 2 Zn", "bonds_broken": "4 Ga–O and 2 Zn–O", "bonds_made": "3 Ga–O and 3 Zn–O"}, "atoms_within_3.5_Å_xyz": "Ga 1.02 -1.58 1.29; O -0.62 -1.31 1.97; O 1.40 -2.01 -0.49; Ga 1.86 -0.95 -1.98; O 2.45 -0.51 1.66; Zn -1.61 0.26 2.56; O 0.32 -0.64 -2.96; O -2.04 1.56 -1.72; O -2.32 1.77 1.35; O 2.79 0.51 -1.54; O 1.03 2.98 -1.04; O -1.88 -2.25 -1.64", "formation_energy_eV": {"r²SCAN": 3.21, "HSE06": 3.57, "DD-PBE0": 4.66, "HISS": 4.67, "HSE06, relaxed": 3.6}, "of_which_the_images'_correction_in_r²SCAN_eV": 0.38, "formation_energy_at_the_chosen_site,_before_it_settles_eV": {"r²SCAN": 3.34, "HSE06": 3.7, "DD-PBE0": 4.77, "HISS": 4.7, "HSE06, relaxed": 3.7}}, {"charge": "+1", "starting_structures": "4, of which 2 gave electrons to the conduction band", "trapped_electrons": {"of_the_highest_filled_level": "Ga with 4 O has 23% (and gains 0.40 e), Zn with 3 O has 12% (and gains 0.15 e)", "closest_of_those_metals": "Ga–Zn at 3.26 Å, against 3.30 in the perfect film"}, "film's_change": {"furthest_move": "O by 0.47 Å"}, "trapped_electrons'_Kohn–Sham_level_eV": {"r²SCAN": -0.52, "HSE06": -1.0, "DD-PBE0": -2.01, "HISS": -1.42, "HSE06, relaxed": -1.24}, "formation_energy_eV": {"r²SCAN": 4.01, "HSE06": 4.19, "DD-PBE0": 4.8, "HISS": 4.95, "HSE06, relaxed": 4.19}, "of_which_the_images'_correction_in_r²SCAN_eV": 0.17}, {"charge": "0", "starting_structures": "28, of which 6 gave electrons to the conduction band", "trapped_electrons": {"of_the_highest_filled_level": "Zn with 2 O has 21% (and gains 0.57 e), Ga with 4 O has 17% (and gains 0.61 e)", "closest_of_those_metals": "Zn–Ga at 2.47 Å, against 3.30 in the perfect film"}, "film's_change": {"furthest_move": "Zn by 0.75 Å", "move_over_0.5_Å": "1 Zn", "bonds_broken": "1 Zn–O"}, "atoms_within_3.5_Å_xyz": "Zn -0.43 1.01 0.69; Ga 1.35 0.16 -0.80; Zn 0.24 -1.95 0.99; O -2.31 0.52 0.65; O 1.83 -1.67 0.00; O 0.61 1.46 -2.23; O -0.47 2.01 2.35; O -0.74 -1.73 2.57; O 3.04 0.93 -0.53; Zn -2.27 -0.39 2.46; Ga -1.13 2.10 -2.44; O 2.18 -0.56 -2.61; Zn -3.30 -1.03 -0.02", "trapped_electrons'_Kohn–Sham_level_eV": {"r²SCAN": -1.03, "HSE06": -1.76, "DD-PBE0": -2.83, "HISS": -2.3, "HSE06, relaxed": -1.73}, "formation_energy_eV": {"r²SCAN": 3.56, "HSE06": 3.43, "DD-PBE0": 3.55, "HISS": 3.85, "HSE06, relaxed": 3.43}}], "level_(+2/0)_from_the_conduction_edge_eV": {"r²SCAN": 0.17, "HSE06": -0.07, "DD-PBE0": -0.56, "HISS": -0.41, "HSE06, relaxed": -0.09}, "stable_charge_at_the_conduction_edge,_before_any_hop": {"r²SCAN": "+2", "HSE06": "0", "DD-PBE0": "0", "HISS": "0", "HSE06, relaxed": "0"}, "those_methods_agree_on_it": false, "levels_with_every_charge_at_the_chosen_site_eV": {"(+2/0)": {"r²SCAN": 0.11, "HSE06": -0.13, "DD-PBE0": -0.61, "HISS": -0.42, "HSE06, relaxed": -0.14}, "(+2/+1)": {"r²SCAN": 0.67, "HSE06": 0.49, "DD-PBE0": 0.03, "HISS": 0.25, "HSE06, relaxed": 0.49}, "(+1/0)": {"r²SCAN": -0.45, "HSE06": -0.75, "DD-PBE0": -1.25, "HISS": -1.09, "HSE06, relaxed": -0.76}}, "correlation_energy_U_there,_the_second_electron's_level_less_the_first's_eV": {"r²SCAN": -1.12, "HSE06": -1.25, "DD-PBE0": -1.28, "HISS": -1.35, "HSE06, relaxed": -1.25}, "notes": ["At charge +2, it settled further once its search was pooled with another in this cell.", "At charge +2, the film doesn't go back once the defect is undone, but in r²SCAN stays 0.42 eV over where it began.", "At charge +1, in r²SCAN, the highest filled level lies over the conduction edge or within 0.6 eV of it, so in a larger cell the band may take its electrons."], "note_on_the_runs": "A run of rough relaxations has up to four, with the time of all and the steps of the longest.", "run_times": ["rough r²SCAN relaxations of a search, in our DFT code, 36 runs (155 to 156 atoms): 55 to 1,893 s each on 4 vCPUs (AMD EPYC, AMD EPYC 9755, Intel Xeon).", "relaxations with a learned potential, and not DFT, 2 runs (155 atoms): 4 to 5 s each on one shared H100.", "r²SCAN relaxation and single point, in our DFT code, 6 runs (155 to 156 atoms): 117 to 963 s each on 8 vCPUs (AMD EPYC, AMD EPYC 9755, Intel Xeon).", "single points in HSE06, DD-PBE0, HISS, with the search for lower states, in our DFT code, 5 runs (155 to 156 atoms): 35 to 133 s each on one H100.", "HSE06 relaxation and single point, in our DFT code, 5 runs (155 to 156 atoms): 22 to 57 s each on one H100.", "the molecule O₂ in each method, in our DFT code (2 atoms): 43 s on one H200.", "r²SCAN force constants by finite differences, in our DFT code (156 atoms): 243 s on 8 vCPUs (AMD EPYC).", "single points in r²SCAN, HSE06, DD-PBE0, HISS, with the search for lower states, in our DFT code (156 atoms): 116 s on one H100.", "single points in HSE06, with the search for lower states, in our DFT code (156 atoms): 42 s on one H100."]}